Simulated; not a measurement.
{"formula": "Rb3OsO4(OH)2", "space_group": "P2_1/m", "property": "relaxed structure and formation energy", "method": {"name": "r²SCAN", "program": "dft", "known_error": "On oxides and halides in our tests, it missed measured formation enthalpies by 0.07 eV per atom and volumes by 1% on average. Its competing phases and elements may have used any of our builds. Put on one zero, their energies agreed within 0.13 meV per atom in nine of ten, but about one magnetic run in fifty ended in another state."}, "notes": ["A learned potential took the relaxation's first steps, and DFT finished it. No distortion of lower symmetry was looked for, except any that an order of spins or orbitals brings, so the crystal may be unstable against one.", "The values with spin–orbit coupling rest on a further run, with no atom moved and the spins started along c. All the others leave it out.", "The hull is built from a list of measured and predicted phases of these elements, in the same method. Most of those were relaxed by a learned potential and then loosely by DFT, which in a few left the potential's cell as it was.", "In our tests the cohesive energies of 22 transition metals missed by 0.4 eV per atom on average, and a compound carries its elements' errors in proportion.", "A label such as Rb1 counts that element's sites, in the structure's order.", "The formation energy is relative to bcc Rb, hcp Os, O₂ molecules and H₂ molecules.", "Our list of phases has no other structure of this formula, so none was compared.", "The magnetic orders were compared without spin–orbit coupling, which is strong on Os, and can change which is lowest.", "r²SCAN can choose the wrong magnetic order, or give one to a crystal that really has none."], "caution": "Some of these results are doubtful; see the notes after them.", "structure": {"cell": {"a": 6.659, "b": 9.692, "c": 6.761, "beta": 117.63}, "sites": [["Rb", "2e", 0.0034, 0.25, 0.0755], ["Rb", "4f", 0.2448, 0.5704, 0.5153], ["Os", "2e", 0.3982, 0.25, 0.8187], ["O", "2e", 0.1628, 0.25, 0.5448], ["O", "2e", 0.517, 0.25, 0.1136], ["O", "4f", 0.1907, 0.0871, 0.8498], ["O", "4f", 0.4296, 0.6155, 0.2139], ["H", "4f", 0.2902, 0.0331, 0.9795]], "relaxed_in": "r²SCAN", "before_relaxation": {"source": "a calculated one from the Open Quantum Materials Database", "space_group": "P2_1/m", "cell": {"a": 6.549, "b": 9.41, "c": 6.692, "beta": 116.72}, "sites": [["Rb", "2e", 0.0046, 0.25, 0.0839], ["Rb", "4f", 0.2435, 0.5692, 0.5095], ["Os", "2e", 0.3977, 0.25, 0.8256], ["O", "2e", 0.1647, 0.25, 0.5437], ["O", "2e", 0.5156, 0.25, 0.1249], ["O", "4f", 0.1865, 0.0824, 0.8544], ["O", "4f", 0.4222, 0.61, 0.2058], ["H", "4f", 0.2875, 0.0258, 0.9869]]}}, "values": {"formation_energy_eV_per_atom": -1.459, "energy_above_hull_meV_per_atom": 1, "cohesive_energy_eV_per_atom": 4.13, "band_gap_eV": 0.83, "gap_is_direct": false, "least_direct_gap_eV": 0.85, "density_g_per_cm3": 4.68, "volume_Å3_per_atom": 16.11, "magnetic_order": "ferromagnetic", "kind_of_order_is_decided_in_this_method": false, "net_moment_μB_per_formula_unit": 1.0, "formation_energy_with_spin_orbit_eV_per_atom": -1.459, "band_gap_with_spin_orbit_eV": 0.81, "dimensions_of_bonding": 3, "is_polar": false, "nearest_neighbours_Å": {"O–H": 0.97, "Os–O": 1.77, "Rb–O": 2.76}, "neighbours": {"Rb1": "9 O (5 at 2.84 to 2.93 and 4 at 3.31 to 3.63 Å) [1 more O at 4.19 Å]", "Rb2": "7 O at 2.76 to 3.17 Å", "Os": "6 O (4 at 1.77 to 1.82 and 2 at 2.17 Å) [OsO₆ octahedron, uneven bonds, angles 79 to 100°]", "O1": "1 Os at 1.79 Å and 5 Rb (1 at 2.84, 2 at 3.09 and 2 at 3.17 Å)", "O2": "1 Os at 1.77 Å and 4 Rb (2 at 2.85, 1 at 3.31 and 1 at 3.37 Å)", "O3": "1 H at 0.97 Å, 1 Os at 2.17 Å and 4 Rb (3 at 2.81 to 2.89 and 1 at 3.63 Å)", "O4": "1 Os at 1.82 Å and 3 Rb (1 at 2.76, 1 at 2.86 and 1 at 2.93 Å)", "H": "1 O at 0.97 Å, facing 1 O at 2.02 Å (O–H···O 165°)"}, "shortest_distances_of_other_pairs_Å": {"Rb–Rb": 3.45, "Rb–Os": 3.57}, "lowest_mixture_of_other_formulas": [{"formula": "RbOH·H2O", "space_group": "Cmc2_1", "share_of_atoms": 0.333, "formation_energy_eV_per_atom": -1.292, "structure_is_from": "the Materials Project"}, {"formula": "Rb3OsO5", "space_group": "Cmcm", "share_of_atoms": 0.25, "formation_energy_eV_per_atom": -1.572, "structure_is_by_analogy": true}, {"formula": "Rb2OsO5", "space_group": "P6_3/m", "share_of_atoms": 0.222, "formation_energy_eV_per_atom": -1.496, "structure_is_by_analogy": true}, {"formula": "Rb2OsO4", "space_group": "Cmc2_1", "share_of_atoms": 0.194, "formation_energy_eV_per_atom": -1.563, "structure_is_from": "our own calculations"}], "energy_above_that_mixture_meV_per_atom": 1}, "notes_on_the_results": {"notes": ["Another state ties with parallel spins, which are shown by convention.", "The lowest orders that were compared lie within 1 meV per magnetic atom of each other, so in this method the crystal would order only below about 10 K, if at all, unless other pairs of spins couple more strongly.", "The relaxed crystal is itself among the listed phases, one from OQMD.", "The magnetic order is undecided, since the lowest states are too close to rank with confidence.", "The band gap is indirect, from the zone-boundary point k = (0.5, 0, −0.5) to Γ. Both edges of the gap belong to the majority spin. The least direct gap within one spin lies at the zone-boundary point k = (0, 0, 0.5). Here k is in the reciprocal axes of the conventional cell.", "Without a U, the gap in r²SCAN of a compound with moments on an open d shell can be several times too narrow."]}, "run_times": {"relaxation_and_ground_state": ["The learned potential PET-MAD, first guess at the structure, which DFT may not use (24 atoms): 16 s on 4 vCPUs (AMD EPYC).", "r²SCAN single point, 2 runs (24 atoms): 16 s (45 k-points, light settings) and 28 s (24 k-points, spin-polarised) on 4 vCPUs (Intel Xeon).", "r²SCAN single point, 19 runs (spin-polarised): from 4 s (24 atoms, 40 k-points, light settings) to 41 s (48 atoms, 48 k-points) on 16 vCPUs, summing to 5.3 min.", "r²SCAN relaxation (24 atoms, 48 k-points, spin-polarised, 8 steps): 38 s on 16 vCPUs (Intel Xeon).", "r²SCAN single point with band energies, 3 runs (24 atoms, spin-polarised): from 21 s (45 k-points, bands at 22 k-points) to 82 s (96 k-points, bands at 128 k-points) on 16 vCPUs (Intel Xeon), summing to 2.2 min.", "r²SCAN+SOC single point with band energies (24 atoms, 45 k-points, bands at 22 k-points): 56 s on 16 vCPUs (Intel Xeon).", "Together these used 2.5 vCPU-hours."]}}